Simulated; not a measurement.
{"formula": "VCo2Ni2", "space_group": "C2/m", "property": "magnetic ground state among collinear orders", "method": {"name": "r²SCAN", "program": "dft", "known_error": "On metals of V to Ni other than oxides and halides in our tests, it told rightly whether a magnet has a net moment or is an antiferromagnet in 82 of 96, made strong magnets' net moments 14% too large on average, and gave moments to 13 of 22 that have no magnetic order. Its competing phases and elements may have used any of our builds. Put on one zero, their energies agreed within 0.13 meV per atom in nine of ten, but about one magnetic run in fifty ended in another state."}, "notes": ["The moments are spins alone, and a site's is that within a sphere whose radius is about 0.4 of its atom's shortest bond.", "Moments that are too large can reverse the polarisation's sign, as they do in iron.", "r²SCAN puts the magnetic metals Cr, Fe and Co too low in energy beside many of their compounds, so one that has been made can seem unstable, most of all where that element is among its competing phases.", "In our tests r²SCAN made most magnetic metals' net moments too large, a few by over half. A weak moment can be several times too large, and even a large one may not be real."], "caution": "Some of these results are doubtful; see the notes after them.", "values": {"magnetic_order": "ferrimagnetic", "kind_of_order_is_decided_in_this_method": true, "net_moment_μB_per_formula_unit": 3.57, "magnetisation_T": 0.76, "site_moments_μB": {"V": -0.63, "Co": 1.74, "Ni": 0.53}, "spin_polarisation_at_fermi_level_percent": -50, "list_of_orders": [{"order": "the ground state's order (spins opposed in none of the Co–Co pairs at 2.39 Å, all of the Co–V pairs at 2.49 Å and none of the Co–Co pairs at 3.46 Å)", "energy_meV_per_magnetic_atom": 0}, {"order": "spins opposed in none of the Co–Co pairs at 2.39 Å and all at 3.46 Å (no moment on V)", "energy_meV_per_magnetic_atom": 29}, {"order": "spins opposed in none of the Co–Co pairs at 2.39 Å, 2/3 of the Co–V pairs at 2.49 Å and none of the Co–Co pairs at 3.46 Å (0.4 μB on V)", "energy_meV_per_magnetic_atom": 39}, {"order": "spins opposed in all of the Co–Co pairs at 2.39 Å, 2/3 of the Co–V pairs at 2.49 Å and all of the Co–Co pairs at 3.46 Å (0.4 μB on V)", "energy_meV_per_magnetic_atom": 56}]}, "structure": {"cell": {"a": 7.671, "b": 3.592, "c": 5.43, "beta": 132.53}, "sites": [["V", "2a", 0, 0, 0], ["Co", "4i", 0.406, 0, 0.2135], ["Ni", "4i", 0.2005, 0, 0.6027]], "relaxed_in": "r²SCAN", "starting_structure": "a calculated one from the Alexandria database"}, "ground_state": {"method": "r²SCAN", "program": "dft", "energy_above_hull_meV_per_atom": 81}, "notes_on_the_results": {"notes": ["By their coarse meshes of k-points, the list's energies can be several meV off.", "The polarisation is averaged over about 0.1 eV, and is negative since it favours the minority spin.", "Spins are parallel out to 2.46 Å, and opposed in all of the Co–V pairs at 2.49 Å and in all of the Ni–V pairs at 2.50 Å.", "This is the lowest state found from 14 collinear starts. The list's distances and energies, per V or Co or Ni atom, are from rougher runs with fewer k-points, on the structure relaxed from parallel spins. Some spins of a parallel start turned over by themselves, so there is no relaxed parallel state to compare with. The list leaves out further states, from +42 up."]}}